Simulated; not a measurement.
{"formula": "CrCo2", "space_group": "Cmcm", "property": "orbital make-up of the electronic states", "method": {"name": "r²SCAN, with Löwdin's projections of the states", "program": "our DFT code", "known_error": "In our tests on 61 crystals, our DFT code and VASP agreed within 0.05 eV on a centre and 1 point on a share nine times in ten, but another choice of orbitals often changes a share by 10 to 60% of itself, and typically moves a centre by 0.1 eV, or by 0.3 for an early metal's d and 0.7 for a metal's p."}, "notes": ["Our DFT code projects the states on free atoms' orbitals, made orthogonal by Löwdin's method, and our own script averages over energy, so counts and shares are approximate.", "A shell's centre is the mean energy of the middle 80% of its filled states, over all its element's atoms, and its marks are the means around their 10% and 90% points. Its count includes its share of the bonds, so a formally empty shell has one too.", "Energies are from the Fermi level, and states are counted down to −12 eV, or −17 for Cr 3d. A shell may have gaps between its marks, so its centre is a mean and needn't be a level. Weight in a distant band can pull a mark far out, and the centre too.", "Densities of states are of both spins, and are converged to about 5%, except beside narrow peaks and in dips. Those at the Fermi level are averaged over about 0.1 eV, so beside a steep edge they take in its tail.", "The rest of the states lies in shells that aren't named, such as most elements' outer s, or in no orbital, as between the atoms. Most metals' empty p shells aren't projected on, so their neighbours' counts and shares take in part of that weight.", "The remaining notes are on the crystal's structure and ground state.", "r²SCAN puts the magnetic metals Cr, Fe and Co too low in energy beside many of their compounds, so one that has been made can seem unstable, most of all where that element is among its competing phases.", "r²SCAN can give a metal moments that are too large, or that the real one lacks, and can choose the wrong order."], "caution": "The crystal's structure or ground state is in some doubt; see the notes after the results.", "values": {"filled_shells": {"Cr 3d": {"electrons_per_atom": 5.2, "centre_eV": -2.28, "lower_mark_eV": -4.5, "upper_mark_eV": -0.5}, "Co 3d": {"electrons_per_atom": 7.8, "centre_eV": -2.42, "lower_mark_eV": -4.3, "upper_mark_eV": -0.6}}, "states_at_the_fermi_level_per_eV_per_atom": 0.66, "mean_states_per_eV_per_atom_in_ranges_from_the_fermi_level": {"−1.5 to 0 eV": 1.54, "−0.3 to 0 eV": 1.12, "0 to 0.3 eV": 0.58, "0 to 1.5 eV": 0.99}, "shares_at_the_fermi_level_percent": {"Co 3d": 65, "Cr 3d": 27, "the rest": 9}, "states_at_the_fermi_level_per_eV_per_atom_of_its_element": {"Cr 3d": 0.53, "Co 3d": 0.64}}, "structure": {"cell": {"a": 2.562, "b": 12.79, "c": 4.053}, "sites": [["Cr", "4c", 0, 0.1065, 0.25], ["Co", "4c", 0, 0.4419, 0.25], ["Co", "4c", 0, 0.7755, 0.25]], "relaxed_in": "r²SCAN", "starting_structure": "a calculated one from the Alexandria database"}, "ground_state": {"method": "r²SCAN", "program": "our DFT code", "energy_above_hull_meV_per_atom": 242, "magnetic_order": "antiferromagnetic"}, "notes_on_the_results": {"notes": ["Within 1.5 eV of the Fermi level the density of states, per eV and atom and averaged over about 0.1 eV, is highest (2.03) at −1.20 eV. Within 1.5 eV of the Fermi level it is lowest (0.55) at +0.10 eV.", "The remaining notes are on the crystal's structure and ground state.", "Learned potentials relaxed some other structures of this formula and put them higher, and DFT didn't calculate them, so one may still be lower.", "In its magnetic order, a distortion strains the crystal by up to 0.3% and shifts atoms by up to 0.07 Å, which is averaged out in the structure that is given."]}, "run_times": {"this_property": ["Our DFT code, r²SCAN single point with density of states (12 atoms, 378 k-points, 2,288-point k-mesh for the density of states, spin-polarised): 72 s on 16 vCPUs (AMD EPYC)."]}}